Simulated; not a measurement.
{"formula": "ZnMn2GaO6", "space_group": "P1", "property": "lattice thermal conductivity", "of": {"temperature_K": 600}, "method": {"name": "the phonons' Boltzmann equation with three-phonon, four-phonon and isotope scattering but none by spins, and wave-like tunnelling between branches, on forces from r²SCAN+U", "program": "The DFT code, phono3py 4.13 and FourPhonon 1.3, with our own scripts for the force constants", "known_error": "In our test of r²SCAN near 300 K on 7 crystals with such strongly damped phonons, it was typically a factor of 1.4 from the measured value, and mostly too low. None of those was a metal or a magnet, or held hydrogen."}, "notes": ["The crystal is taken as perfectly ordered, and any mixing of its elements on one kind of site, as in a solid solution, would usually lower the conductivity, and greatly if their masses differ widely.", "The conductivity is a mean over directions, for the perfect lattice as it is at 0 K, whether or not that survives to this temperature.", "The force constants were fitted to the forces in 296 randomly displaced supercells, without the long-range forces of Born charges, for which the crystal's gap in r²SCAN+U is too narrow.", "The forces are those of the ferromagnetic state that was calculated, at 0 K. Heat that the spins carry is left out, and so is their scattering of phonons. That scattering would lower the lattice's part, above all where the spins are disordered. In our test at 300 K, MnF₂, MnO and MnTe, and NiO and Fe₂O₃ with a U, came out at 0.7 to 1.4 times their measured conductivities, but Cr₂O₃ at 3.4 times.", "The strongest bonds set the cubic forces' share, which says little of a loosely held atom.", "The carriers' medians are weighted by the heat that each mode carries, and that of the free path needn't be the product of the other two. These medians follow whichever modes still carry the heat, so more scattering can raise them.", "Branches are counted from the lowest at each wavevector.", "The phonons' mesh has 891 wavevectors, and a listed mode's share of the heat is that of all its equivalent wavevectors together. The modes nearest Γ also stand for the longer waves that the mesh misses, so their shares, and those of the lowest frequencies, depend on the mesh.", "Tunnelling between branches is in the conductivity, and is left out of the shares of the heat and of the medians.", "An element's sites are numbered in the order in which the structure lists them.", "The heat capacity and the diffusivity too are the vibrations' alone.", "Wavevectors q are in the reciprocal axes of the conventional cell.", "The remaining notes are on the crystal's structure and ground state.", "In our tests on oxides, the gap in r²SCAN with a U missed measured ones by 0.5 eV on average, and was about as often too wide as too narrow.", "r²SCAN+U can choose the wrong magnetic order, or give one to a crystal that really has none."], "caution": "Some of these results are doubtful; see the notes after them.", "structure": {"cell": {"a": 4.926, "b": 5.023, "c": 5.25, "alpha": 116.25, "beta": 89.98, "gamma": 118.61}, "sites": [["Zn", "1a", 0, 0, 0], ["Mn", "1a", 0.2701, 0.5363, 0.8354], ["Mn", "1a", 0.7782, 0.5542, 0.3584], ["Ga", "1a", 0.4775, 0.9546, 0.4499], ["O", "1a", 0.0602, 0.7175, 0.1374], ["O", "1a", 0.1692, 0.7248, 0.6263], ["O", "1a", 0.4066, 0.4644, 0.1389], ["O", "1a", 0.5422, 0.4151, 0.6179], ["O", "1a", 0.6732, 0.0879, 0.1572], ["O", "1a", 0.8593, 0.0189, 0.6206]], "relaxed_in": "r²SCAN+U (U = 1.7 eV on Mn)", "starting_structure": "a calculated one from the Alexandria database"}, "values": {"conductivity_W_per_m_K": 4.3, "conductivity_by_axis_W_per_m_K": {"a": 4.5, "b": 4.6, "c": 4.2}, "principal_conductivities_W_per_m_K": [3.6, 4.4, 4.8], "isotopically_pure_conductivity_W_per_m_K": 4.3, "conductivity_in_100_nm_grains_W_per_m_K": 3.3, "conductivity_by_axis_within_one_100_nm_grain_W_per_m_K": {"a": 3.5, "b": 3.6, "c": 3.3}, "frequency_below_which_heat_is_carried_in_100_nm_grains_cm-1": {"50%": 84, "90%": 242}, "percent_of_heat_by_the_lowest_three_branches_in_100_nm_grains": 78, "lattice_thermal_diffusivity_mm2_per_s": 1.1, "isochoric_heat_capacity_MJ_per_m3_K": 3.89, "heat_carriers": {"median_free_path_nm": 22, "median_speed_km_per_s": 3.7, "median_lifetime_ps": 5.3, "percent_of_heat_capacity_that_carries_half_the_heat": 0.44}, "frequency_below_which_heat_is_carried_cm-1": {"50%": 69, "90%": 210}, "percent_of_heat_by_frequency_cm-1": {"0 to 50": 20, "50 to 100": 50, "100 to 150": 15, "150 to 200": 4, "200 to 250": 4, "250 to 300": 2, "over 300": 5}, "percent_of_heat_by_branch": {"1": 23, "2": 33, "3": 27, "4": 3, "5": 1, "6": 2, "7 to 30": 11}, "modes_that_carry_the_most_heat": [{"branch": 3, "at": "q = (1/11, −1/9, 0)", "equivalent_wavevectors": 2, "frequency_cm-1": 67, "speed_km_per_s": 7.7, "lifetime_ps": 15, "percent_of_heat": 4.3}, {"branch": 3, "at": "q = (1/11, 0, 0)", "equivalent_wavevectors": 2, "frequency_cm-1": 55, "speed_km_per_s": 7.4, "lifetime_ps": 16, "percent_of_heat": 3.9}, {"branch": 3, "at": "q = (0, 0, 1/9)", "equivalent_wavevectors": 2, "frequency_cm-1": 58, "speed_km_per_s": 7.0, "lifetime_ps": 16, "percent_of_heat": 3.6}, {"branch": 3, "at": "q = (0, 1/9, −1/9)", "equivalent_wavevectors": 2, "frequency_cm-1": 67, "speed_km_per_s": 7.3, "lifetime_ps": 10, "percent_of_heat": 2.7}, {"branch": 1, "at": "q = (0, 1/9, 0)", "equivalent_wavevectors": 2, "frequency_cm-1": 38, "speed_km_per_s": 3.9, "lifetime_ps": 26, "percent_of_heat": 1.8}, {"branch": 1, "at": "q = (1/11, 0, −1/9)", "equivalent_wavevectors": 2, "frequency_cm-1": 32, "speed_km_per_s": 3.9, "lifetime_ps": 24, "percent_of_heat": 1.6}, {"branch": 2, "at": "q = (1/11, −1/9, 1/9)", "equivalent_wavevectors": 2, "frequency_cm-1": 40, "speed_km_per_s": 4.0, "lifetime_ps": 22, "percent_of_heat": 1.6}, {"branch": 1, "at": "q = (1/11, −1/9, 1/9)", "equivalent_wavevectors": 2, "frequency_cm-1": 35, "speed_km_per_s": 4.2, "lifetime_ps": 19, "percent_of_heat": 1.6}], "heat_capacity_weighted_anharmonic_linewidth_percent_of_frequency": 4.1, "cubic_forces_at_classical_thermal_displacements_percent_of_harmonic": 21, "four_phonon_percent_of_heat_carrying_phonons_scattering": 11, "tunnelling_percent_of_conductivity": 15}, "ground_state": {"method": "r²SCAN+U", "program": "dft", "energy_above_hull_meV_per_atom": 56, "magnetic_order": "ferromagnetic"}, "notes_on_the_results": {"notes": ["The direction of the lowest principal value lies 21° from the normal to a and b.", "The conductivity would be 11% higher without four-phonon scattering, and unchanged in the relaxation-time approximation.", "Our own correction for the longest sound waves, which phono3py's mesh samples poorly, gives 15% of the conductivity.", "The grains' walls are taken to scatter every phonon. The conductivity in grains includes 0.64 W/(m K) of tunnelling, which was calculated again with the walls' scattering added to the modes' widths. The values by axis within one grain include tunnelling.", "Tunnelling isn't calculated again for the mean values without four-phonon scattering and with one isotope of each element, but is held at 0.64 W/(m K).", "By the fitted force constants, the lowest optical mode at Γ is 130 cm⁻¹, with 70% of its kinetic energy on Zn, 12% on Ga and 10% on Mn; and the lowest mode of the waves that double the cell, at q = (0, 0, 1/2), is 94 cm⁻¹, with 34% of its kinetic energy on Ga, 28% on O, 21% on Mn (20% on Mn2) and 17% on Zn. A mode can be low because its atoms are heavy, so these shares needn't show which atom is held most loosely.", "At 600 K its phonons are strongly damped. Heat then also shifts their frequencies, which is left out, and can change the value by a third or more.", "A separate calculation of its harmonic spectrum, by frozen waves, found no imaginary mode at its own wavevectors.", "The remaining notes are on the crystal's structure and ground state.", "The gap depends on the magnetic order: on the k-points of the final runs in r²SCAN+U, an order with opposed spins at +9.2 meV per Mn has a gap about 0.5 eV wider than the given order's."]}, "run_times": {"this_property": ["Drawing of randomly displaced supercells: 3 s on 4 vCPUs (AMD EPYC).", "r²SCAN+U single point, 300 runs (spin-polarised): from 15 s (30 atoms, 50 k-points) to 2.9 min (50 atoms, 45 k-points) on 16 vCPUs, summing to 3.5 h.", "phono3py and FourPhonon, phonon Boltzmann transport with three-phonon scattering and randomly sampled four-phonon processes, after a fit of force constants to given forces (10 atoms, 891 three-phonon q-points): 14 min on 16 vCPUs (Intel Xeon).", "Together these used 60 vCPU-hours."]}}